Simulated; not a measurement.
{"material": "amorphous SiO₂/largely crystalline HfO₂ with an oxide layer of 75% P and 25% Po", "family": "dipole layers between amorphous silica and largely crystalline hafnia", "design": {"dopant": "P", "codopant": "Po", "share": 25}, "added_cations_1e14_per_cm2": {"P": 5.44, "Po": 1.81}, "method": "Learned potentials made this structure. NEP89 quenched the two films, and PET-MAD relaxed them, and then, with every mass set to 25 u, melted the middle of the stack at 5000 K, held it at 3200 K for 4.5 ps, cooled it to 1400 K in 9 ps and then to 100 K, and relaxed it. r²SCAN at 500 eV (PAW, Γ point, dipole correction) then relaxed it for up to 12 steps, towards 0.12 eV/Å. Atoms tagged 0 stayed where the potentials put them, and those tagged 2 moved as one body. The undoped stacks' and crystalline oxides' values were calculated beforehand in the DFT code, with the same PAW files. A threshold shift is the vacuum step of a blank, which is the same stack with a layer of HfO₂, less this stack's. In trials with P alone, no chain of bonds joined the silica to the hafnia in 3 of 16 cells. The shift of such a cell is that of two separate faces with the oxide between them, and not of a bonded gate stack.", "check_against_measurements": "This method missed its check: for six elements, differences between mean shifts were 0.32 V off, where 0.25 was allowed and predicting no change gives 0.44. That supports a large change's direction, and not its size. The other quantities are unchecked. No measured shift was compared for P. No measured shift was compared for Po.", "limits": "There is no silicon channel, gate metal or fixed charge, and the layer was put at the interface by hand. The potentials have no explicit long-range electrostatics. PET-MAD's energies favour large dipoles more than r²SCAN's do, so it probably exaggerates differences between layers. The slab's free faces can set its gap. The melt's height is fixed by an assumed volume for each oxide, which the added thickness mostly repeats.", "note": "This is one small glass. Its step scatters from glass to glass by 0.6 to 1.2 V, depending on the layer, so only the mean of many is a prediction. A state's shares are as the DFT code divides it among the atoms, and another division would give other shares.", "zero_of_the_shifts": "The blank only adds HfO₂ to HfO₂, which should shift nothing, yet its vacuum step lies 0.26 ± 0.05 V from that of the stack with no layer, for an unknown cause. So the zero of these shifts is unsure by about that much, and those from the blank were mostly more negative than the measured ones.", "threshold_shift_of_all_cells_V": {"mean": -1.216, "standard_error": 0.086, "cells": 121, "mean_from_the_stack_with_no_layer": -0.967}, "r2SCAN": {"vacuum_step_hafnia_less_silica_eV": -0.167, "slab_gap_eV": 2.664, "highest_filled_state_shares": {"O": 0.94, "Si": 0.0, "Hf": 0.06, "P": 0.0, "Po": 0.0}, "lowest_empty_state_shares": {"O": 0.47, "Si": 0.01, "Hf": 0.02, "P": 0.02, "Po": 0.48}, "threshold_shift_V": -1.123, "largest_force_left_eV_per_angstrom": 1.113, "dopants": {"P": {"effective_coordination_number": 3.88, "oxygen_bond_angstrom": 1.544, "share_of_its_oxygens_on_Si": 0.09, "share_of_its_oxygens_on_Hf": 0.65}, "Po": {"effective_coordination_number": 3.66, "oxygen_bond_angstrom": 2.072, "share_of_its_oxygens_on_Si": 0.38, "share_of_its_oxygens_on_Hf": 0.12}}, "Si_O_Si_bridges": 45, "oxygens_on_one_Si": 6, "O_O_bonds": 0}, "structure_from_the_learned_potentials": {"cell_angstrom": [10.5, 10.5, 30.0], "elements": "O O O Si O Si Si Si Si O O O Si O O Si O O Si O Si O O Si O Si O Si O Si O O O O O Si O O Si O Si O O O O O O Si O O O O O O O Si O Si Si Si Si O Si O O O O O Si O O O O Hf O Hf Hf O O O O O O O O O Hf Hf O O O Hf O Hf O O O O Hf O Hf O O O Hf O Hf Hf O O O O Hf Hf Hf O Hf Hf O Hf O O O Hf Hf Hf O O O Hf O Hf O O O O O O O O Hf O O O P O O O O O O O P O O P O O P O O O O O O Po O P Po O P", "tags": "101001111001011111000011000010001111110101010010000100011110101101010100221221221222211121211122222122112111212212211112111122121221112121111222111111111111111111111111111", "positions_angstrom": [[3.162, 5.441, 9.819], [8.64, 5.703, 7.499], [2.118, 9.777, 9.161], [5.654, 4.928, 6.689], [6.681, 10.021, 8.798], [5.35, 0.35, 8.549], [0.63, 4.051, 11.892], [4.076, 6.494, 10.615], [1.769, 4.911, 9.183], [6.353, 4.644, 8.135], [8.553, 8.902, 7.38], [0.865, 2.535, 12.24], [1.719, 0.686, 8.48], [8.254, 0.725, 12.086], [8.066, 6.312, 11.663], [9.38, 10.193, 11.507], [4.65, 0.999, 9.843], [0.429, 0.115, 11.664], [2.967, 1.622, 5.91], [2.766, 3.223, 5.6], [8.082, 9.222, 8.878], [2.188, 3.916, 7.968], [7.556, 7.922, 9.763], [1.449, 1.328, 11.353], [8.873, 7.211, 5.351], [7.969, 4.474, 8.345], [9.904, 9.843, 5.339], [2.728, 4.519, 6.553], [9.626, 4.46, 12.264], [0.227, 0.651, 5.88], [0.451, 7.987, 6.721], [4.494, 1.259, 5.417], [7.266, 1.97, 14.287], [9.139, 9.939, 9.898], [8.244, 4.341, 9.944], [3.317, 8.765, 8.781], [1.398, 1.631, 9.75], [6.235, 7.935, 12.338], [8.563, 2.838, 5.958], [2.973, 1.214, 11.836], [8.208, 5.837, 5.928], [7.071, 4.017, 12.476], [2.876, 1.287, 7.505], [5.7, 1.607, 12.171], [8.455, 3.114, 7.571], [5.592, 3.574, 5.823], [1.567, 5.085, 12.758], [9.53, 8.482, 6.167], [0.432, 0.506, 7.496], [6.58, 5.996, 5.88], [1.726, 0.815, 5.218], [3.854, 7.999, 10.092], [4.114, 5.325, 6.814], [0.811, 6.047, 8.507], [7.326, 1.817, 5.542], [6.857, 7.204, 11.038], [4.629, 9.788, 11.804], [4.48, 0.832, 11.432], [5.321, 9.072, 13.069], [1.43, 6.865, 7.255], [6.936, 0.98, 13.03], [1.761, 5.754, 6.104], [8.186, 4.698, 11.54], [0.868, 4.274, 10.327], [8.563, 4.352, 5.272], [5.664, 6.208, 10.517], [5.712, 1.647, 7.656], [4.41, 9.638, 7.976], [5.797, 2.002, 6.085], [9.228, 8.848, 12.428], [2.737, 7.598, 7.885], [9.898, 2.016, 5.576], [8.342, 3.016, 22.968], [9.815, 10.015, 24.353], [1.017, 7.416, 16.358], [9.817, 3.015, 24.353], [1.978, 8.265, 23.25], [10.014, 4.429, 19.976], [0.611, 4.763, 24.72], [3.091, 6.515, 22.965], [3.027, 5.868, 14.525], [5.812, 6.517, 22.771], [8.67, 1.266, 24.781], [3.419, 4.765, 24.779], [8.34, 6.518, 22.969], [1.907, 6.444, 18.779], [6.027, 3.002, 20.5], [2.633, 8.146, 19.434], [0.61, 8.266, 24.723], [5.111, 7.118, 15.826], [5.811, 10.016, 22.772], [5.598, 10.247, 20.733], [1.97, 4.712, 21.186], [8.752, 4.569, 18.555], [0.565, 3.014, 22.765], [5.859, 1.265, 24.728], [3.093, 3.016, 22.965], [8.671, 8.268, 24.782], [4.565, 3.014, 24.355], [4.783, 4.607, 20.483], [7.228, 1.267, 23.257], [3.418, 1.266, 24.778], [5.198, 3.515, 15.85], [4.09, 6.929, 20.152], [7.23, 4.766, 23.255], [9.105, 9.59, 19.831], [5.963, 6.309, 20.66], [0.427, 10.117, 20.649], [0.562, 10.014, 22.766], [7.082, 4.706, 21.23], [0.563, 6.516, 22.766], [8.672, 4.768, 24.78], [7.898, 8.246, 18.991], [7.226, 8.267, 23.258], [1.98, 4.764, 23.25], [1.845, 1.16, 21.041], [3.067, 5.033, 19.475], [2.928, 1.058, 19.076], [7.685, 2.982, 19.288], [4.562, 10.015, 24.356], [1.606, 8.436, 21.12], [3.563, 6.443, 12.181], [2.361, 3.085, 19.296], [2.924, 7.69, 15.278], [1.979, 1.266, 23.249], [9.816, 6.516, 24.352], [9.721, 2.747, 17.824], [5.86, 4.765, 24.725], [9.807, 5.609, 17.045], [4.563, 6.514, 24.355], [5.814, 3.015, 22.771], [8.557, 1.181, 18.926], [6.732, 8.321, 20.881], [6.888, 4.652, 17.189], [3.418, 8.265, 24.777], [3.987, 9.681, 19.791], [0.61, 1.266, 24.721], [9.956, 1.486, 20.31], [6.415, 10.104, 13.708], [4.492, 0.665, 17.64], [0.794, 3.126, 20.64], [3.09, 10.016, 22.966], [8.339, 10.016, 22.969], [5.858, 8.265, 24.73], [5.165, 8.045, 16.996], [9.221, 7.975, 17.443], [6.984, 1.214, 17.014], [5.981, 7.643, 18.207], [4.141, 8.697, 14.093], [5.335, 3.029, 18.407], [0.001, 1.952, 15.506], [1.46, 8.272, 13.883], [5.431, 4.096, 17.335], [9.364, 7.136, 15.092], [9.753, 0.427, 17.484], [0.091, 1.661, 16.948], [5.872, 9.437, 16.552], [3.645, 8.338, 17.262], [10.057, 7.034, 16.552], [1.515, 1.531, 17.52], [7.065, 1.185, 21.086], [1.58, 9.937, 19.024], [3.921, 4.033, 12.963], [7.838, 6.32, 19.395], [6.648, 10.201, 18.818], [10.337, 7.344, 13.26], [4.585, 1.513, 20.409], [5.93, 0.266, 17.453], [6.902, 3.887, 14.631], [4.339, 5.113, 17.663], [3.128, 5.249, 13.124]]}, "structure_after_r2SCAN": {"cell_angstrom": [10.5, 10.5, 30.0], "elements": "O O O Si O Si Si Si Si O O O Si O O Si O O Si O Si O O Si O Si O Si O Si O O O O O Si O O Si O Si O O O O O O Si O O O O O O O Si O Si Si Si Si O Si O O O O O Si O O O O Hf O Hf Hf O O O O O O O O O Hf Hf O O O Hf O Hf O O O O Hf O Hf O O O Hf O Hf Hf O O O O Hf Hf Hf O Hf Hf O Hf O O O Hf Hf Hf O O O Hf O Hf O O O O O O O O Hf O O O P O O O O O O O P O O P O O P O O O O O O Po O P Po O P", "tags": "101001111001011111000011000010001111110101010010000100011110101101010100221221221222211121211122222122112111212212211112111122121221112121111222111111111111111111111111111", "positions_angstrom": [[3.2, 5.407, 9.779], [8.64, 5.703, 7.499], [2.08, 9.77, 9.173], [5.654, 4.928, 6.689], [6.681, 10.021, 8.798], [5.353, 0.38, 8.58], [0.753, 4.09, 11.931], [4.117, 6.446, 10.577], [1.788, 4.913, 9.176], [6.353, 4.644, 8.135], [8.553, 8.902, 7.38], [1.078, 2.582, 12.269], [1.719, 0.686, 8.48], [8.223, 0.762, 11.753], [8.097, 6.272, 11.605], [9.4, 10.232, 11.364], [4.645, 1.228, 9.762], [0.413, 0.205, 11.641], [2.967, 1.622, 5.91], [2.766, 3.223, 5.6], [8.082, 9.222, 8.878], [2.188, 3.916, 7.968], [7.604, 7.915, 9.742], [1.531, 1.33, 11.352], [8.873, 7.211, 5.351], [7.969, 4.474, 8.345], [9.904, 9.843, 5.339], [2.728, 4.519, 6.553], [9.739, 4.478, 12.258], [0.227, 0.651, 5.88], [0.451, 7.987, 6.721], [4.494, 1.259, 5.417], [7.604, 1.784, 14.04], [9.234, 9.922, 9.771], [8.253, 4.303, 9.956], [3.286, 8.75, 8.832], [1.463, 1.655, 9.753], [6.203, 7.815, 12.247], [8.563, 2.838, 5.958], [3.034, 1.012, 11.826], [8.208, 5.837, 5.928], [7.313, 4.009, 12.689], [2.876, 1.287, 7.505], [5.706, 1.699, 12.153], [8.455, 3.114, 7.571], [5.592, 3.574, 5.823], [1.602, 5.202, 12.792], [9.53, 8.482, 6.167], [0.432, 0.506, 7.496], [6.58, 5.996, 5.88], [1.726, 0.815, 5.218], [3.752, 7.955, 10.151], [4.114, 5.325, 6.814], [0.811, 6.047, 8.507], [7.326, 1.817, 5.542], [6.888, 7.138, 10.961], [5.031, 9.857, 11.357], [4.561, 0.897, 11.326], [5.409, 9.116, 12.762], [1.43, 6.865, 7.255], [7.002, 0.986, 12.814], [1.761, 5.754, 6.104], [8.256, 4.657, 11.579], [0.929, 4.294, 10.354], [8.563, 4.352, 5.272], [5.697, 6.196, 10.355], [5.712, 1.647, 7.656], [4.397, 9.648, 8.087], [5.797, 2.002, 6.085], [9.249, 8.898, 12.284], [2.737, 7.598, 7.885], [9.898, 2.016, 5.576], [8.753, 3.786, 22.457], [10.227, 10.784, 23.842], [1.208, 8.036, 16.013], [10.229, 3.785, 23.842], [2.39, 9.034, 22.739], [10.208, 5.279, 19.943], [1.023, 5.533, 24.209], [3.503, 7.284, 22.454], [3.152, 6.079, 14.498], [6.224, 7.286, 22.26], [9.082, 2.036, 24.27], [3.83, 5.535, 24.268], [8.751, 7.288, 22.458], [2.264, 7.152, 18.267], [6.229, 3.792, 20.056], [2.979, 8.903, 18.851], [1.022, 9.035, 24.212], [5.467, 7.958, 15.276], [6.222, 10.785, 22.261], [5.845, 11.012, 20.251], [2.347, 5.424, 20.651], [8.906, 5.438, 18.557], [0.976, 3.784, 22.254], [6.271, 2.034, 24.217], [3.505, 3.785, 22.454], [9.082, 9.037, 24.271], [4.976, 3.784, 23.844], [5.069, 5.436, 20.146], [7.64, 2.036, 22.746], [3.829, 2.035, 24.267], [5.773, 4.238, 15.507], [4.451, 7.72, 19.56], [7.641, 5.536, 22.744], [9.432, 10.354, 19.436], [6.271, 7.134, 20.195], [0.807, 10.841, 20.193], [0.974, 10.784, 22.255], [7.47, 5.494, 20.632], [0.974, 7.285, 22.255], [9.083, 5.537, 24.269], [8.162, 9.144, 18.487], [7.638, 9.036, 22.747], [2.392, 5.533, 22.739], [2.21, 1.919, 20.492], [3.442, 5.754, 18.942], [3.191, 1.854, 18.578], [7.898, 3.692, 18.901], [4.974, 10.784, 23.845], [2.017, 9.199, 20.588], [3.724, 6.329, 12.155], [2.61, 3.842, 18.699], [3.065, 8.027, 14.949], [2.391, 2.035, 22.738], [10.227, 7.285, 23.842], [10.203, 3.592, 17.939], [6.271, 5.534, 24.214], [10.104, 6.316, 17.057], [4.974, 7.283, 23.844], [6.226, 3.784, 22.26], [8.868, 1.967, 18.894], [6.982, 9.178, 20.352], [7.265, 5.45, 17.05], [3.829, 9.035, 24.266], [4.301, 10.458, 19.206], [1.022, 2.036, 24.21], [10.252, 2.192, 20.219], [6.534, 10.068, 13.431], [4.744, 1.589, 17.157], [1.075, 3.929, 20.134], [3.502, 10.785, 22.454], [8.751, 10.786, 22.458], [6.27, 9.035, 24.219], [5.44, 8.895, 16.436], [9.462, 8.728, 16.978], [7.176, 2.139, 16.457], [6.31, 8.549, 17.625], [4.013, 9.022, 13.554], [5.557, 3.883, 18.052], [-0.505, 3.19, 15.416], [1.556, 8.296, 13.464], [5.823, 4.897, 16.92], [9.542, 7.381, 14.883], [9.779, 1.334, 17.146], [0.118, 2.588, 16.728], [6.047, 10.358, 16.035], [3.904, 9.055, 16.748], [10.272, 7.613, 16.291], [1.608, 2.336, 16.813], [7.381, 1.903, 20.58], [1.872, 10.739, 18.484], [3.784, 3.951, 13.134], [8.114, 7.282, 19.032], [6.92, 11.119, 18.288], [10.384, 7.409, 13.021], [4.845, 2.273, 19.968], [6.165, 1.152, 16.953], [7.757, 3.595, 14.793], [4.701, 5.922, 17.124], [3.179, 5.27, 13.185]]}, "run_times": ["melt and quench of 2 cells with the learned potential PET-MAD, 64 runs (171 atoms): 2,550 to 6,141 s each on 4 vCPUs (AMD EPYC, Intel Xeon).", "r²SCAN relaxation, 126 runs (171 atoms): 370 to 3,231 s each on 16 vCPUs (AMD EPYC, Intel Xeon).", "HSE06 single point, 4 runs (171 atoms): 713 to 1,000 s each on 16 vCPUs (AMD EPYC)."]}